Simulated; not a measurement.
{"step": "Al(iPr-amd)(CH3)2* → Al(CH3)2* + iPr-amd*", "abbreviations": {"iPr-amd": "N,N'-diisopropylacetamidinate, C8H17N2"}, "face": "Co(0001)", "about": "Part of a network of reactions for the thermal atomic layer deposition of Co on itself. The slab was cut from the crystal at rev-vdW-DF2's lattice (a = 2.478, c = 4.003 Å), and is 6.0 Å thick, with its lowest 50% of atoms held. It's a magnet in rev-vdW-DF2, with up to 1.7 μB on an atom, and the learned potentials that proposed its structures take no spin. In rev-vdW-DF2's tests of this slab with Cl, CO and an adatom, a finer k-mesh than the energies' moved an energy of adsorption by up to 0.02 eV (1.2%), a wider cell (where the site was the same) by 0.01 eV (0.7%), and more held layers by 0.02 eV (0.9%), where the percentages are of those energies' mean size. r²SCAN+rVV10 makes the clean slab a stronger magnet than rev-vdW-DF2 does (1.80 μB an atom against 1.67), and can stand apart on it: counted from CH₄ and H₂, it puts a C atom 0.67 eV higher, against at most 0.13 on the pure metals without spin.", "method": "Plane-wave PAW DFT in our DFT code. rev-vdW-DF2 made the structures and vibrations, from starts that learned potentials proposed, and r²SCAN+rVV10, optB88-vdW and RPBE are single points on those structures. optB88-vdW is close kin to rev-vdW-DF2, so their agreement shows little, and RPBE has no dispersion, so it binds large fragments too weakly. A star marks what is adsorbed. Each fragment is alone in its cell on a clean face, where a film that grows is crowded and rough. Energies are electronic, with no zero-point energy unless they say so. The slab is Co100, with its lowest 50 atoms held, in a cell of 1.33 nm² by 25 Å, with a dipole correction. Its k-mesh is 2×2 shifted for structures and 2×2 shifted for energies, which are extrapolated from a Gaussian smearing of 0.2 eV. Each energy had a search for lower electronic states. rev-vdW-DF2's also tested for a magnet, and the other methods have spin only where it found one. Wavenumbers are with the slab held still, so by the reduced mass the stretch of a bond to one of its atoms is too low, by up to about half where that atom is much the lighter. Reactants and products are each at their lowest found, and apart, from runs that aren't among those timed here. Free molecules and solids were relaxed in rev-vdW-DF2 too, in cells and meshes of their own, and each method has one cutoff for them and the slab. Atoms count as bonded within 1.22 times the sum of their covalent radii plus 0.1 Å, and hollows of different stacking aren't told apart.", "search": "The learned potential PET-MAD began 64 scans, and refined the lowest, which it also tried at 24 other places. Another learned potential climbed from 32 copies of the lowest tops. A second search began from a low pose of Al(iPr-amd)(CH3)2* that DFT had relaxed. DFT tried 1 of the lowest paths, and a lower one may exist. Moves between sites and conformers are taken to be faster than the step. One calculator jumped between all these structures, which is the likely cause of any warning on its trajectory's energy.", "known_errors": ["Against 15 barriers of small molecules on Ru, Rh, Ir and NiAl, derived from measurements (three are those of functionals that match molecular beams, one of them RPBE), the mean absolute error was 0.41 eV (46% of the mean size) in rev-vdW-DF2, 0.50 (55%) in r²SCAN+rVV10, 0.35 (39%) in optB88-vdW and 0.16 (18%) in RPBE. On average rev-vdW-DF2 put the 7 from the gas 0.56 eV (77%) too low, the 5 splittings on the surface 0.29 eV (31%) too low and the 3 recombinations 0.28 eV (22%) too high. In rev-vdW-DF2, 29 differences between them of over 0.2 eV (0.87 on average) were 58% off, and 86% had the right sign. So rev-vdW-DF2 missed our pass mark (0.2 eV and 25%, with differences under 50% off and 85% right in sign). RPBE met it. Trends between faces are barely tested. No measured case had a halogen, a precursor or a large ligand, or was on Mo or a silicide.", "In all 26 whole reactions that were checked against tabulated enthalpies (of metal halides, carbonyls and RuO₄), all four methods put the way from the gaseous precursor to the film too far uphill, by a mean 1.6 to 1.9 eV a molecule (47% to 57% of the mean size). Their spread doesn't show this error, and how it's shared among the steps is unknown.", "A random 162 steps were searched again on PET-MAD alone, about three times as hard and from another seed. In rev-vdW-DF2 its top was over 0.1 eV lower (about 14% of a typical barrier) in 24, and that much higher in 11. Only 10 of the lower ones were converged saddles that lead to the products, and those were at most 0.5 eV lower.", "As a test of the program alone, VASP made r²SCAN+rVV10 single points on the same structures for 1099 steps of smaller fragments without spin. Its barriers differed from our DFT code's by a mean 0.004 eV (0.6% of their mean size), and by at most 0.03."], "outcome": "On the lowest proposed path DFT couldn't converge this step's saddle, so the barrier is only an estimate, which may be too high or too low. The top is no stationary point: DFT relaxed it with its reacting coordinates held where PET-MAD's path was highest, and with springs on any other bond within the adsorbate that was about to part. Its distances from the slab were held too, as a first relaxation slid away from that point or was otherwise unsound. ", "reaction_energy_eV": {"rev-vdW-DF2": -0.13, "r²SCAN+rVV10": -0.26, "optB88-vdW": 0.09, "RPBE": 0.86, "range": "1.12 eV, 334% of their mean size (0.35 eV without RPBE)", "signs": "differ"}, "in_rev-vdW-DF2": {"apart": {"Al(iPr-amd)(CH3)2*": "no bond to the slab", "Al(CH3)2*": "Al to 3 Co; C to 1 Co", "iPr-amd*": "N to 2 Co; H to 1 Co; N to 1 Co"}, "at_the_top": {"bonds_to_the_slab_Å": {"Al1–Co(s)": [2.29, 2.33, 2.5], "C2–Co(s)": [2.05, 2.07], "H4–Co(s)": [1.7], "C14–Co(s)": [2.1], "N15–Co(s)": [1.91], "N26–Co(s)": [1.95, 2.01]}, "own_bonds_Å": {"Al1–C2": 2.42, "C2–H4": 1.18, "Al1–C6": 1.96, "C10–C14": 1.52, "C14–N15": 1.39, "N15–C16": 1.48, "C16–C18": 1.53, "C16–C22": 1.53, "C14–N26": 1.42, "N26–C27": 1.52, "C27–C29": 1.52, "C27–C33": 1.53}, "bader_charge_e": -0.03, "bader_charges_e": {"Al1": 1.93, "C2": -0.49, "C6": -0.71, "C10": 0.02, "C14": 0.64, "N15": -1.09, "C16": 0.34, "C18": -0.01, "C22": 0.02, "N26": -1.04, "C27": 0.29, "C29": -0.01, "C33": 0.02}, "work_function_eV": {"clean": 5.22, "with_it": 3.82}, "d_band_centre_of_the_bonded_atoms_when_clean_eV": -1.39, "moment_of_the_cell_μB": {"clean": 165.6, "with_it": 162.73}, "largest_move_of_a_slab_atom_Å": 0.25}}, "notes": ["Whatever has over nine atoms other than H is in a wider cell than the rest. Each energy is taken against its own cell's clean slab.", "In RPBE the reactant lies above the free molecule at this structure, so that method's rates here mean little.", "No barrier was sought between the gas and its adsorbed state."], "doubts": ["Some of these results are doubtful; see the notes after them."], "notes_on_the_results": {"doubts": ["The top changes the cell's moment by -2.9 μB in rev-vdW-DF2, but by +0.2 in r²SCAN+rVV10, so their magnetic states may differ."]}, "run_times": ["a search for a fragment's poses with the learned potential PET-MAD (136 atoms): 1,809 s on 16 vCPUs (AMD EPYC).", "a search for a step's saddles with the learned potential PET-MAD, 2 runs (136 atoms): 7,237 to 9,132 s each on 16 vCPUs (AMD EPYC, Intel Xeon).", "rev-vdW-DF2 search for a saddle and its ends in our DFT code, with the learned potential PET-MAD choosing the steps, 2 runs (136 atoms): 4,925 to 30,463 s each on 16 vCPUs (AMD EPYC).", "rev-vdW-DF2 relaxation of a slab in our DFT code (100 atoms): 225 s on 16 vCPUs (AMD EPYC).", "rev-vdW-DF2 single point on a slab in our DFT code, with a search for lower electronic states, 3 runs (100 to 136 atoms): 552 to 1,072 s each on 16 vCPUs (Intel Xeon).", "r²SCAN+rVV10 single point on a slab in our DFT code, with a search for lower electronic states, 2 runs (100 to 136 atoms): 836 to 845 s each on 16 vCPUs (AMD EPYC, Intel Xeon).", "optB88-vdW single point on a slab in our DFT code, with a search for lower electronic states, 2 runs (100 to 136 atoms): 289 to 377 s each on 16 vCPUs (AMD EPYC).", "RPBE single point on a slab in our DFT code, with a search for lower electronic states, 2 runs (100 to 136 atoms): 297 to 321 s each on 16 vCPUs (AMD EPYC).", "searches for saddles and their ends with a learned potential, and not DFT (136 atoms): 44 s on one shared H100.", "rev-vdW-DF2 relaxation of a held top in our DFT code, with the learned potential PET-MAD choosing the steps, 2 runs (136 atoms): 297 to 942 s each on 16 vCPUs (AMD EPYC, Intel Xeon).", "rev-vdW-DF2 force constants of an adsorbate by finite differences in our DFT code, 6 runs (136 atoms): 1,889 to 2,603 s each on 16 vCPUs (AMD EPYC, Intel Xeon)."]}